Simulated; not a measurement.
{"formula": "BaRu3O9", "space_group": "P2_1/m", "property": "magnetic moments under pressure", "method": {"name": "r²SCAN, from cells of slightly less and more volume with the shape and atoms relaxed, at 0 K", "program": "dft", "known_error": "In our tests of r²SCAN on three strongly magnetic metals, the net moment's fall with pressure was within 12% of the measured one in two of them, but three times too small in YFe₂, and in 29 crystals whose d ln m/d ln V was 1 or more, another meta-GGA found no magnetic order in half, and typically differed by a factor of two in the rest."}, "notes": ["The remaining notes are on the crystal's structure and ground state.", "Without a U, r²SCAN can turn an insulating oxide or halide with moments into a metal.", "r²SCAN can give a metal moments that are too large, or that the real one lacks, and can choose the wrong order."], "caution": "The crystal's structure or ground state is in some doubt; see the notes after the results.", "structure": {"cell": {"a": 5.674, "b": 7.535, "c": 7.824, "beta": 94.09}, "sites": [["Ba", "2e", 0.0312, 0.25, 0.4297], ["Ru", "2a", 0, 0, 0], ["Ru", "4f", 0.4718, 0.0033, 0.6971], ["O", "2e", 0.0393, 0.25, 1.0057], ["O", "2e", 0.4192, 0.25, 0.687], ["O", "2e", 0.4824, 0.25, 0.2967], ["O", "4f", 0.1736, 0.5195, 0.7931], ["O", "4f", 0.2901, 0.526, 0.1276], ["O", "4f", 0.2928, 0.5282, 0.4752]], "relaxed_in": "r²SCAN", "starting_structure": "a calculated one from the Alexandria database"}, "values": {"log_moment_slope_with_log_volume": 0.63, "hydrostatic_bulk_modulus_GPa": 103}, "ground_state": {"method": "r²SCAN", "program": "dft", "energy_above_hull_meV_per_atom": 89, "magnetic_order": "antiferromagnetic"}, "notes_on_the_results": {"notes": ["With 2% less and more volume (steps of 0.02 in ln V), and the shape and atoms relaxed, in the same magnetic order, the pressure changes by +2.28 and −1.85 GPa, which is a bulk modulus of 103 GPa. Each 1% of volume changes a by 0.10%, b by 0.22% and c by 0.65%, and the angles too.", "The integral of the spin density's size, which is 0.34 μB per atom, changes by −1.56% when squeezed and by +0.98% when stretched, so d ln m/d ln V is 0.63.", "The remaining notes are on the crystal's structure and ground state.", "The ground state leaves out spin–orbit coupling, which is strong on Ru, and can change or remove the moments, and with them the order and any gap."]}, "run_times": {"this_property": ["r²SCAN relaxation in a fixed cell, 9 runs (52 atoms, 140 k-points, spin-polarised): from 3.2 min (4 steps) to 4.6 min (7 steps) on 16 vCPUs (AMD EPYC), summing to 36 min."]}}